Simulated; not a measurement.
{"formula": "Cu2CdSiTe4", "space_group": "I-42m", "property": "point defect", "of": {"defect": "Al on Si's site"}, "method": {"name": "r²SCAN+rVV10 supercell at one k-point, searched from several starting structures in PBEsol, corrected for its size, and set against HSE06's band edges", "program": "VASP 6.6.1, with our DFT code for the band edges and the permittivity, and pydefect 0.10.1 for the correction", "known_error": "Twenty-four acceptors' levels were 0.26 eV from measured ones on average, and mostly too deep; formation energies were 0.5 eV off for Schottky and Frenkel pairs, nearly all in halides, and a like calculation of neutral oxygen vacancies was 0.8 eV off."}, "notes": ["Charges from +1 to −1 were calculated, in a supercell of 48 atoms whose images lie 11.3 Å apart. There, at one mean-value k-point, away from Γ, VASP relaxed six defect structures with PBEsol, and then, with r²SCAN+rVV10, the best at each charge that the defect held. A relaxation stops, often at its first step in the second functional, once it is predicted to gain under 4 meV more in the first or 8 meV in the second, and that gain is counted. One that runs out of steps may have up to 50 meV left. The size correction (after Kumagai and Oba) uses a static permittivity of 12.4 to 12.6 by axis.", "Only the nearest neighbours are listed, so longer bonds may be left out.", "The remaining notes are on the crystal's structure and ground state.", "r²SCAN+rVV10 puts Cu's and Ag's filled d levels too high, so such a compound's gap is typically 0.6 to 1.1 eV too narrow, and can close.", "With spin–orbit coupling a gap in r²SCAN+rVV10 is usually too narrow, so it needn't be nearer the real one than the gap without."], "values": {"host_band_gap_eV": 1.29, "stable_charges": [0, -1], "transition_levels": [{"charges": "0/-1", "above_valence_band_eV": 0.04, "below_conduction_band_eV": 1.25, "kind": "shallow acceptor"}], "formation_energy_with_fermi_level_at_valence_band_top_eV": {"0": 0.62, "-1": 0.66}, "formation_energy_with_fermi_level_in_mid_gap_eV": 0.01, "growth_for_these_energies": {"favours_the_defect": "most", "chemical_potentials_from_elements_at_0_K_eV": {"Al": -1.2, "Si": -0.02}, "in_equilibrium_with": ["the phases into which the crystal would decompose, in its place", "solid CdTe from the Materials Project", "solid Cu₄Si from our own calculations", "solid Cu₃SiTe₄ from Alexandria", "solid CdAl₂Te₄ from the Materials Project"]}}, "structure": {"cell": {"a": 6.116, "c": 11.785}, "sites": [["Cu", "4d", 0, 0.5, 0.25], ["Cd", "2a", 0, 0, 0], ["Si", "2b", 0, 0, 0.5], ["Te", "8i", 0.2299, 0.2299, 0.3652]], "relaxed_in": "r²SCAN+rVV10", "starting_structure": "a calculated one from the Materials Project"}, "ground_state": {"method": "r²SCAN+rVV10", "program": "our DFT code", "energy_above_hull_meV_per_atom": 8, "magnetic_order": "none"}, "notes_on_the_results": {"notes": ["Aligned by the mean electrostatic potential, HSE06's valence-band top lies 0.43 eV below r²SCAN+rVV10's, and its conduction-band bottom 0.12 eV above r²SCAN+rVV10's, whose gap is 0.75 eV with the supercell's settings. These values leave out spin–orbit coupling, which narrows the ground state's gap by 0.17 eV. Unless it is said below, a deep level stays put while those edges move, so its depth changes by that edge's shift.", "The level (0/−1) is shallow: no deeper state of its hole was found by a search that began in PBEsol, and a hydrogen-like model with a calculated band mass of 0.46 free-electron masses binds it by roughly 0.04 eV.", "At a charge of −1, it has 4 Te at 2.60 Å, where Si had 4 Te at 2.55 Å.", "These energies put the crystal 8 meV per atom above its competing phases of other formulas, which is within the functional's error, so it is taken as level with them, which narrows the chemical potentials' range or fixes them.", "With the Fermi level less than 0.64 eV below the conduction-band bottom its energy is below zero, so it would form until it had pushed the Fermi level back."]}, "run_times": {"this_property": ["Our DFT code, r²SCAN single point, 2 runs (8 atoms): 11 s (75 k-points) and 17 s (200 k-points) on 4 vCPUs (Intel Xeon).", "Our DFT code, r²SCAN single point with band energies, 3 runs (8 atoms, 5×5×5 k-mesh): from 7 s (bands at 4 k-points) to 17 s (bands at 70 k-points) on 4 vCPUs (AMD EPYC), summing to 32 s.", "Our DFT code, HSE06 single point with band energies (8 atoms, 75 k-points, bands at 3 k-points): 75 s on 16 vCPUs (Intel Xeon).", "Our DFT code, r²SCAN DFPT Γ-point phonons, permittivity and Born charges with their ground state (8 atoms, 200 k-points, further k-points of its own for the field's response): 4.3 min on 4 vCPUs (Intel Xeon 6975P-C).", "pydefect, finite-size charge corrections, 5 runs: 2 s each on 4 vCPUs, summing to 10 s.", "Its runs, timed or not, include those on the perfect crystal, and any on an element, but not those behind its hull of competing phases."]}}